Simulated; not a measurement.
{"formula": "Y2Bi", "space_group": "I4/mmm", "property": "relaxed structure and formation energy", "method": {"name": "r²SCAN+rVV10", "program": "dft", "known_error": "On compounds with a large volume per atom in our tests, it missed measured formation enthalpies by 0.06 eV per atom and volumes by 1.7% on average. Its competing phases and elements may have used any of our builds. Put on one zero, their energies agreed within 0.13 meV per atom in nine of ten, but about one magnetic run in fifty ended in another state."}, "notes": ["A learned potential took the relaxation's first steps, and DFT finished it. No distortion of lower symmetry was looked for, except any that an order of spins or orbitals brings, so the crystal may be unstable against one.", "The values with spin–orbit coupling rest on a further run, with no atom moved and the spins started along c. All the others leave it out. In our tests on four compounds of Pb, formation energies lay 0.12 eV per atom below measured enthalpies on average without the coupling, and 0.03 below with it.", "The hull is built from a list of measured and predicted phases of these elements, in the same method. Most of those were relaxed by a learned potential and then loosely by DFT, which in a few left the potential's cell as it was.", "In our tests the cohesive energies of 22 transition metals missed by 0.4 eV per atom on average, and a compound carries its elements' errors in proportion.", "Without spin–orbit coupling, which lowers free atoms of Tl, Pb, Bi and Po, the cohesive energy is too high.", "The states at the Fermi level are averaged over about 0.1 eV.", "A label such as Y1 counts that element's sites, in the structure's order.", "The formation energy is relative to hcp Y (ferromagnetic in r²SCAN+rVV10, unlike the real metal; the moments lower that metal by about 40 meV per Y atom) and rhombohedral Bi.", "r²SCAN+rVV10 can give a metal moments that are too large, or that the real one lacks, and can choose the wrong order."], "values": {"formation_energy_eV_per_atom": -0.763, "energy_above_hull_meV_per_atom": 28, "cohesive_energy_eV_per_atom": 4.51, "band_gap_eV": 0.0, "states_at_fermi_level_per_eV_per_atom": 0.79, "unenhanced_sommerfeld_coefficient_mJ_per_K2_per_mol_of_atoms": 1.87, "density_g_per_cm3": 7.3, "volume_Å3_per_atom": 29.34, "magnetic_order": "ferromagnetic", "kind_of_order_is_decided_in_this_method": true, "net_moment_μB_per_formula_unit": 1.18, "formation_energy_with_spin_orbit_eV_per_atom": -0.734, "band_gap_with_spin_orbit_eV": 0.0, "states_at_fermi_level_with_spin_orbit_per_eV_per_atom": 0.8, "dimensions_of_bonding": 3, "is_polar": false, "nearest_neighbours_Å": {"Y–Bi": 3.17, "Y–Y": 3.2}, "neighbours": {"Y1": "8 Y (4 at 3.20 and 4 at 3.81 Å) and 4 Bi at 3.28 Å [distorted cuboctahedron]", "Y2": "5 Bi (1 at 3.17 and 4 at 3.27 Å) and 4 Y at 3.81 Å", "Bi": "9 Y (1 at 3.17, 4 at 3.27 and 4 at 3.28 Å)"}, "lowest_mixture_of_other_formulas": [{"formula": "Y5Bi3", "space_group": "Pnma", "share_of_atoms": 0.889, "formation_energy_eV_per_atom": -0.889, "structure_is_from": "the Materials Project"}, {"formula": "Y", "share_of_atoms": 0.111}], "energy_above_that_mixture_meV_per_atom": 28}, "structure": {"cell": {"a": 4.519, "c": 17.237}, "sites": [["Y", "4c", 0, 0.5, 0], ["Y", "4e", 0, 0, 0.1778], ["Bi", "4e", 0, 0, 0.3617]], "relaxed_in": "r²SCAN+rVV10", "before_relaxation": {"source": "a calculated one, made by putting other elements into a structure from the Materials Project or the Crystallography Open Database and relaxing it with the learned potential PET-OMat", "space_group": "I4/mmm", "cell": {"a": 4.54, "c": 17.267}, "sites": [["Y", "4c", 0, 0.5, 0], ["Y", "4e", 0, 0, 0.1752], ["Bi", "4e", 0, 0, 0.3598]]}}, "notes_on_the_results": {"notes": ["Another structure of this formula, one from OQMD in space group P4/nmm, lies 27 meV per atom below the crystal. That structure has a formation energy of −0.790 eV per atom and 29.4 Å³ per atom, and is listed with 6 atoms in its primitive cell. On its own mesh of k-points, that structure's gap is zero in r²SCAN+rVV10 (a full calculation may find another magnetic order, and a gap that differs by about 1 eV).", "The relaxed crystal is itself among the listed phases, one built by analogy with a form of Ce₂Bi."]}, "run_times": {"relaxation_and_ground_state": ["The learned potential PET-MAD, first guess at the structure, which DFT may not use (6 atoms): 11 s on 4 vCPUs (AMD EPYC).", "r²SCAN+rVV10 single point, 13 runs: from 3 s (6 atoms, 243 k-points, light settings) to 58 s (12 atoms, 100 k-points, spin-polarised, light settings) on 4 vCPUs, summing to 3.9 min.", "r²SCAN+rVV10 single point, 4 runs (spin-polarised): from 12 s (12 atoms, 100 k-points, light settings) to 42 s (24 atoms, 128 k-points) on 16 vCPUs, summing to 88 s.", "r²SCAN+rVV10 relaxation (6 atoms, 243 k-points, spin-polarised, 4 steps): 15 s on 4 vCPUs (Intel Xeon 6975P-C).", "r²SCAN+rVV10 relaxation (24 atoms, 128 k-points, spin-polarised, 4 steps): 5 s on one H100 GPU.", "r²SCAN+rVV10 single point, 2 runs (6 atoms, 243 k-points, spin-polarised, light settings): 86 s to 1.8 min each on 4 vCPUs (Intel Xeon).", "r²SCAN+rVV10 single point with band energies (6 atoms, 512 k-points, bands at 127 k-points, spin-polarised): 38 s on 4 vCPUs (Intel Xeon 6975P-C).", "r²SCAN+rVV10 single point with density of states (6 atoms, 147 k-points, 1,176-point k-mesh for the density of states, spin-polarised): 34 s on 4 vCPUs (Intel Xeon Platinum 8259CL).", "r²SCAN+rVV10+SOC single point with density of states (6 atoms, 147 k-points, 1,176-point k-mesh for the density of states): 47 s on 16 vCPUs (AMD EPYC).", "Together these used 71 vCPU-minutes and 5 s of an H100."]}}